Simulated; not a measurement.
{"formula": "SrPd4As3", "space_group": "P4/mmm", "property": "electric field gradients and quadrupole couplings", "method": {"name": "r²SCAN", "program": "dft", "known_error": "In our tests on 74 crystals, 83 quadrupole couplings of various elements lay typically 10% from the measured ones, and within 25% four times in five, though small ones can be far off."}, "notes": ["The gradients are for atoms at rest. Vzz is the tensor's principal value of largest size. A coupling is the size of eQVzz/h, for the isotope's tabulated quadrupole moment Q (Stone, IAEA, INDC(NDS)-0833, 2021). A site's number counts its element's sites in the structure's order."], "caution": "Some of these results are doubtful; see the notes after them.", "structure": {"cell": {"a": 4.314, "c": 8.043}, "sites": [["Sr", "1a", 0, 0, 0], ["Pd", "4i", 0, 0.5, 0.3235], ["As", "1b", 0, 0, 0.5], ["As", "2h", 0.5, 0.5, 0.1584]], "relaxed_in": "r²SCAN", "starting_structure": "a calculated one from the Alexandria database"}, "values": {"sites": {"Sr": {"Vzz_1e21_V_per_m2": -0.95, "asymmetry": 0.0, "isotope": "87Sr", "quadrupole_coupling_size_MHz": 7.01, "highest_NQR_line_MHz": 1.17}, "Pd": {"Vzz_1e21_V_per_m2": null}, "As1": {"Vzz_1e21_V_per_m2": 5.41, "asymmetry": 0.0, "Vzz_axis": "along c", "isotope": "75As", "quadrupole_coupling_size_MHz": 40.7, "highest_NQR_line_MHz": 20.3}, "As2": {"Vzz_1e21_V_per_m2": 14.5, "asymmetry": 0.0, "Vzz_axis": "along c (towards a neighbouring As)", "isotope": "75As", "quadrupole_coupling_size_MHz": 109, "highest_NQR_line_MHz": 54.5}}}, "ground_state": {"method": "r²SCAN", "program": "dft", "energy_above_hull_meV_per_atom": 43, "magnetic_order": "none"}, "notes_on_the_results": {"notes": ["In 10²¹ V/m², Vzz comes out as −3.95 (asymmetry 0.87) at Pd. That isn't given as a value, since it's what is left of large parts that cancel, on which our codes have disagreed.", "By Löwdin's projections, As1's p orbital along the axis of Vzz holds 1.12 electrons, and the two across it 1.21 each on average; As2's p orbital along the axis of Vzz holds 1.02 electrons, and the two across it 1.29 each on average. These counts move charge from anions to cations, so they compare only between sites with like neighbours, and to about 0.03 electron. In our tests such counts followed large changes of a gradient, but not always those of about 10%.", "At Sr, a coarser mesh of k-points may change the gradient by up to a quarter, or by 0.04 × 10²¹ V/m² where it is small.", "Where the asymmetry is near 1, Vzz's sign and axis say little."]}, "run_times": {"this_property": ["r²SCAN single point with electric field gradients (8 atoms, 2,700 k-points): 13 s on 16 vCPUs (AMD EPYC).", "r²SCAN single point with electric field gradients (8 atoms, 1,210 k-points): 23 s on 4 vCPUs (AMD EPYC).", "r²SCAN single point (8 atoms, 576 k-points): 23 s on 4 vCPUs (AMD EPYC).", "Together these used 6.5 vCPU-minutes."]}}